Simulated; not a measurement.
{"formula": "Te", "space_group": "Pnnm", "property": "electric field gradients and quadrupole couplings", "method": {"name": "r²SCAN+rVV10", "program": "dft", "known_error": "In our tests on 74 crystals, 83 quadrupole couplings of various elements lay typically 10% from the measured ones, and within 25% four times in five, though small ones can be far off."}, "notes": ["The gradients are for atoms at rest. Vzz is the tensor's principal value of largest size.", "Spin–orbit coupling is left out, which can move the gradients at and beside Te. In our tests it moved some heavy elements' by next to nothing, and Bi's in Bi₂Se₃ by over half."], "caution": "The crystal's structure or ground state is in some doubt; see the notes after the results.", "structure": {"cell": {"a": 5.277, "b": 8.11, "c": 3.095}, "sites": [["Te", "4g", 0.1991, 0.1094, 0]], "relaxed_in": "r²SCAN+rVV10", "starting_structure": "a calculated one from the Materials Project"}, "values": {"sites": {"Te": {"Vzz_1e21_V_per_m2": -51.6, "asymmetry": 0.35, "Vzz_axis": "at 86° to its shortest bond (to Te)"}}}, "measured": ["Measured on Te (P3121): field gradient asymmetry 0.64 (for Te, at 4.2 K, by Mössbauer spectroscopy, on a single crystal)."], "ground_state": {"method": "r²SCAN+rVV10", "program": "dft", "energy_above_hull_meV_per_atom": 107, "magnetic_order": "none"}, "notes_on_the_results": {"notes": ["By Löwdin's projections, Te's p orbital along the axis of Vzz holds 1.65 electrons, and the two across it 1.19 each on average. These counts move charge from anions to cations, so they compare only between sites with like neighbours, and to about 0.03 electron. In our tests such counts followed large changes of a gradient, but not always those of about 10%.", "The remaining notes are on the crystal's structure and ground state.", "The crystal's relaxation began in space group P2_12_12 with 4 atoms in the primitive cell, and ended within 0.03 Å of the higher symmetry of space group Pnnm.", "The crystal lies 107 meV per atom above another structure of this formula, a measured one (COD 9008580) in space group P3_221."]}, "run_times": {"this_property": ["r²SCAN+rVV10 single point with electric field gradients, 2 runs (4 atoms): 31 s (2,926 k-points) and 42 s (7,500 k-points) on 16 vCPUs (Intel Xeon).", "r²SCAN+rVV10 single point (4 atoms, 1,620 k-points): 27 s on 16 vCPUs (Intel Xeon).", "Together these used 27 vCPU-minutes."]}}